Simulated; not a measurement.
{"formula": "Y3Fe5O12", "space_group": "Ia-3d", "property": "the electronic permittivity and Born charges in a chosen functional, on the same structure", "method": {"name": "the electrons' response, starting from the crystal as relaxed in r²SCAN+U (U = 2.5 eV on Fe)", "program": "our DFT code", "settings": {"functional": "hse06"}, "run_in": "HSE06", "as_run": ["Our DFT code calculated the response to a field by perturbation theory in HSE06, on the structure from r²SCAN+U, in its magnetic order."], "by_quantity": ["birefringence: HSE06, on the structure from r²SCAN+U, of the electrons alone, at long wavelengths; in size", "electronic permittivity: HSE06, on the structure from r²SCAN+U", "refractive index: HSE06, on the structure from r²SCAN+U, of the electrons alone, at long wavelengths"], "in_general": "Perturbation theory in the chosen functional, with no U, gives the electrons' response to a uniform field, with local fields and exchange and correlation. The structure and magnetic order stay the ground state's, so a difference between functionals is the electrons' alone. Against about 20 crystals' measurements, the mean permittivity in PBEsol was typically 10% high, in r²SCAN 4% high and in HSE06 2% off, more at narrow gaps. Our DFT code, or in a repeat VASP, gives the permittivity and the Born charges, and our own scripts impose the crystal's symmetry and the charges' sum rule, and take square roots for the indices."}, "structure": {"cell": {"a": 12.394}, "sites": [["Y", "24c", 0.125, 0, 0.25], ["Fe", "16a", 0, 0, 0], ["Fe", "24d", 0.375, 0, 0.25], ["O", "96h", 0.0268, 0.0568, 0.6507]], "relaxed_in": "r²SCAN+U (U = 2.5 eV on Fe)", "starting_structure": "a measured one from the Crystallography Open Database"}, "values": {"electronic_permittivity_in_HSE06": 4.6, "refractive_index_in_HSE06": 2.144, "birefringence_in_HSE06": 0}, "notes_on_the_results": {"notes": ["Our DFT code calculated the response to a field by perturbation theory in HSE06, on the structure from r²SCAN+U, in its magnetic order.", "Electronic permittivity ε∞, with the ions held: 4.60. Well below the gap and above the vibrations, the mean gives a refractive index of 2.144.", "Born charges in e, as means over directions: Y +3.86, Fe1 +4.04, Fe2 +2.93 (principal values +2.61, +2.61 and +3.55), O −2.37 (principal values −3.15, −2.04 and −1.92)."]}, "run_times": {"this_calculation": ["Our DFT code, HSE06 single point (80 atoms, 2×2×2 k-mesh, spin-polarised): 36 min on 16 vCPUs (AMD EPYC).", "Our DFT code, HSE06 DFPT permittivity and Born charges with their ground state (80 atoms, 2×2×2 k-mesh, spin-polarised): 68 min on 32 vCPUs (AMD EPYC).", "Together these used 46 vCPU-hours."]}}